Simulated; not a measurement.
{"formula": "Zn2GeF8", "space_group": "C2/m", "property": "band gap under pressure", "method": {"name": "r²SCAN, from cells of slightly less and more volume with the shape and atoms relaxed, at 0 K", "program": "dft", "known_error": "In our tests of r²SCAN on nine mostly stiff crystals without moments, the gap's dE/d ln V was on average 1.0 eV from the measured one and its dE/dP 7 meV per GPa, though a soft crystal's error per GPa can be many times that."}, "notes": ["The remaining notes are on the crystal's structure and ground state.", "The gap of a halide in r²SCAN is typically 25 to 35% too narrow, by our tests."], "values": {"gap_slope_with_pressure_meV_per_GPa": 23.0, "gap_slope_with_log_volume_eV": -1.83, "least_direct_gap_slope_with_log_volume_eV": -1.82, "hydrostatic_bulk_modulus_GPa": 79.4}, "structure": {"cell": {"a": 8.92, "b": 6.624, "c": 4.234, "beta": 90.41}, "sites": [["Zn", "4i", 0.3776, 0, 0.7504], ["Ge", "2a", 0, 0, 0], ["F", "4i", 0.1583, 0, 0.7366], ["F", "4i", 0.3986, 0, 0.257], ["F", "8j", 0.096, 0.1926, 0.2228]], "relaxed_in": "r²SCAN", "starting_structure": "a calculated one from the Alexandria database"}, "ground_state": {"method": "r²SCAN", "program": "dft", "energy_above_hull_meV_per_atom": 64, "band_gap_eV": 4.66, "magnetic_order": "none"}, "notes_on_the_results": {"notes": ["With 2% less and more volume (steps of 0.02 in ln V), and the shape and atoms relaxed, the pressure changes by +1.67 and −1.51 GPa, which is a bulk modulus of 79.4 GPa. Each 1% of volume changes a by 0.38%, b by 0.27% and c by 0.34%, and the angles too.", "The r²SCAN gap changes by +36 meV when squeezed and by −37 meV when stretched, so dE/d ln V is −1.83 eV and dE/dP is 23.0 meV per GPa.", "The least direct gap changes by +38 meV when squeezed and by −35 meV when stretched, so its dE/d ln V is −1.82 eV and its dE/dP is 22.9 meV per GPa."]}, "run_times": {"this_property": ["r²SCAN relaxation in a fixed cell, 9 runs (11 atoms, 288 k-points): from 7 s (2 steps) to 33 s (6 steps) on 16 vCPUs, summing to 2.7 min.", "r²SCAN single point with band energies, 3 runs (11 atoms): from 10 s (80 k-points, bands at 77 k-points) to 11 s (80 k-points, bands at 82 k-points) on 4 vCPUs (AMD EPYC), summing to 31 s.", "Together these used 45 vCPU-minutes."]}}